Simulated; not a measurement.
{"formula": "BaSrMgAsP", "space_group": "Cmc2_1", "property": "lattice thermal conductivity", "of": {"temperature_K": 300}, "method": {"name": "the phonons' Boltzmann equation with three-phonon, four-phonon and isotope scattering, and wave-like tunnelling between branches, on forces from r²SCAN+rVV10", "program": "The DFT code, phono3py 4.13 and FourPhonon 1.3, with our own scripts for the force constants", "known_error": "In our test of r²SCAN near 300 K on 44 crystals that are bonded in three dimensions, it lay typically 13% above single crystals' measured values and 50% above polycrystals', and one in ten was off by a factor of 2."}, "notes": ["Sr and Mg are ordered here on sites with like surroundings, over which a real sample may mix them at random. The conductivity is the ordered model's. Scattering by disorder is left out, so the disordered alloy's may be several times lower, above all where it mixes unlike masses.", "The conductivity is a mean over directions, for the perfect lattice as it is at 0 K, whether or not that survives to this temperature.", "The force constants were fitted to the forces in 142 randomly displaced supercells, with Born charges found by perturbation theory with r²SCAN.", "The strongest bonds set the cubic forces' share, which says little of a loosely held atom.", "The carriers' medians are weighted by the heat that each mode carries, and that of the free path needn't be the product of the other two. These medians follow whichever modes still carry the heat, so more scattering can raise them.", "Branches are counted from the lowest at each wavevector.", "The phonons' mesh has 810 wavevectors, and a listed mode's share of the heat is that of all its equivalent wavevectors together. The modes nearest Γ also stand for the longer waves that the mesh misses, so their shares, and those of the lowest frequencies, depend on the mesh.", "Tunnelling between branches is in the conductivity, and is left out of the shares of the heat and of the medians.", "Wavevectors q are in the reciprocal axes of the conventional cell.", "The remaining notes are on the crystal's structure and ground state.", "The gap in r²SCAN+rVV10 is typically 20 to 30% too narrow, by our tests."], "structure": {"cell": {"a": 4.463, "b": 17.176, "c": 7.645}, "sites": [["Ba", "4a", 0, 0.2064, 0], ["Sr", "4a", 0, 0.0351, 0.3307], ["Mg", "4a", 0, 0.4073, 0.1768], ["As", "4a", 0, 0.442, 0.5344], ["P", "4a", 0, 0.1624, 0.5974]], "relaxed_in": "r²SCAN+rVV10", "starting_structure": "a calculated one from the Open Quantum Materials Database"}, "values": {"conductivity_W_per_m_K": 3.0, "conductivity_by_axis_W_per_m_K": {"a": 4.2, "b": 2.2, "c": 2.7}, "isotopically_pure_conductivity_W_per_m_K": 3.0, "conductivity_in_100_nm_grains_W_per_m_K": 1.9, "conductivity_by_axis_within_one_100_nm_grain_W_per_m_K": {"a": 2.9, "b": 1.2, "c": 1.7}, "frequency_below_which_heat_is_carried_in_100_nm_grains_cm-1": {"50%": 54, "90%": 175}, "percent_of_heat_by_the_lowest_three_branches_in_100_nm_grains": 60, "lattice_thermal_diffusivity_mm2_per_s": 2.2, "isochoric_heat_capacity_MJ_per_m3_K": 1.34, "heat_carriers": {"median_free_path_nm": 39, "median_speed_km_per_s": 2.2, "median_lifetime_ps": 16, "percent_of_heat_capacity_that_carries_half_the_heat": 0.93}, "frequency_below_which_heat_is_carried_cm-1": {"50%": 42, "90%": 127}, "percent_of_heat_by_frequency_cm-1": {"0 to 20": 15, "20 to 40": 34, "40 to 60": 21, "60 to 80": 10, "80 to 100": 5, "100 to 120": 4, "120 to 140": 2, "140 to 160": 2, "160 to 180": 2, "180 to 200": 1, "over 200": 5}, "percent_of_heat_by_branch": {"1": 25, "2": 21, "3": 27, "4": 3, "5": 2, "6": 2, "7 to 30": 20}, "modes_that_carry_the_most_heat": [{"branch": 3, "at": "q = (1/15, 0, 0)", "equivalent_wavevectors": 2, "frequency_cm-1": 24, "speed_km_per_s": 4.7, "lifetime_ps": 98, "percent_of_heat": 4.2}, {"branch": 3, "at": "q = (0, 0, 1/9)", "equivalent_wavevectors": 2, "frequency_cm-1": 18, "speed_km_per_s": 3.6, "lifetime_ps": 120, "percent_of_heat": 3.0}, {"branch": 3, "at": "q = (0, 1/3, 1/9)", "equivalent_wavevectors": 4, "frequency_cm-1": 34, "speed_km_per_s": 4.0, "lifetime_ps": 43, "percent_of_heat": 2.9}, {"branch": 1, "at": "q = (1/15, 0, 1/9)", "equivalent_wavevectors": 4, "frequency_cm-1": 16, "speed_km_per_s": 2.2, "lifetime_ps": 150, "percent_of_heat": 2.7}, {"branch": 2, "at": "q = (1/15, 1/3, 1/9)", "equivalent_wavevectors": 8, "frequency_cm-1": 25, "speed_km_per_s": 2.6, "lifetime_ps": 56, "percent_of_heat": 2.6}, {"branch": 3, "at": "q = (0, 1/3, 0)", "equivalent_wavevectors": 2, "frequency_cm-1": 28, "speed_km_per_s": 4.2, "lifetime_ps": 47, "percent_of_heat": 2.2}, {"branch": 1, "at": "q = (0, 1/3, 0)", "equivalent_wavevectors": 2, "frequency_cm-1": 16, "speed_km_per_s": 2.4, "lifetime_ps": 120, "percent_of_heat": 1.9}, {"branch": 3, "at": "q = (1/15, 1/3, 1/9)", "equivalent_wavevectors": 8, "frequency_cm-1": 43, "speed_km_per_s": 4.1, "lifetime_ps": 15, "percent_of_heat": 1.8}], "heat_capacity_weighted_anharmonic_linewidth_percent_of_frequency": 1.5, "cubic_forces_at_classical_thermal_displacements_percent_of_harmonic": 18, "four_phonon_percent_of_heat_carrying_phonons_scattering": 4, "tunnelling_percent_of_conductivity": 3}, "ground_state": {"method": "r²SCAN+rVV10", "program": "dft", "energy_above_hull_meV_per_atom": 0, "magnetic_order": "none"}, "notes_on_the_results": {"notes": ["The conductivity would be 4% higher without four-phonon scattering, and 1% lower in the relaxation-time approximation.", "Our own correction for the longest sound waves, which phono3py's mesh samples poorly, gives 13% of the conductivity.", "The grains' walls are taken to scatter every phonon. The conductivity in grains includes 0.10 W/(m K) of tunnelling, which was calculated again with the walls' scattering added to the modes' widths. The values by axis within one grain include tunnelling.", "Tunnelling isn't calculated again for the mean values without four-phonon scattering and with one isotope of each element, but is held at 0.10 W/(m K).", "By the fitted force constants, the lowest optical mode at Γ is 67 cm⁻¹, moving the atoms mostly along a, with 96% of its kinetic energy on Ba; and the lowest mode of the waves that double the cell, at q = (0, 0, 1/2), is 40 cm⁻¹, with 55% of its kinetic energy on Ba, 21% on Sr and 15% on As. Under 40 cm⁻¹ the fit can be off by tens of cm⁻¹, and can hide a weak instability. A mode can be low because its atoms are heavy, so these shares needn't show which atom is held most loosely.", "A separate calculation of its harmonic spectrum, by frozen waves, found no imaginary mode at its own wavevectors."]}, "run_times": {"this_property": ["Drawing of randomly displaced supercells: 2 s on 4 vCPUs (AMD EPYC).", "r²SCAN+rVV10 single point, 146 runs: from 8 s (40 atoms, 4 k-points) to 22 s (50 atoms, 8 k-points) on 16 vCPUs, summing to 31 min.", "r²SCAN DFPT permittivity and Born charges with their ground state (10 atoms, 80 k-points, further k-points of its own for the field's response): 48 s on 16 vCPUs (AMD EPYC).", "phono3py and FourPhonon, phonon Boltzmann transport with three-phonon scattering and randomly sampled four-phonon processes, after a fit of force constants to given forces (10 atoms, 810 three-phonon q-points): 5.5 min on 16 vCPUs (AMD EPYC).", "Together these used 10 vCPU-hours."]}}